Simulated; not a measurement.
{"formula": "MgScAlO4", "space_group": "R3m", "property": "surface energy and band edges", "of": {"face": "(0 1 -1 2)", "terminations": ["O (out of MgO), with Sc at 1.14 Å beneath it as cut", "O, with Mg (out of MgO) at 0.53 Å and AlO at 0.93 Å beneath it as cut"]}, "method": {"name": "r²SCAN on a slab", "program": "dft"}, "notes": ["The cut isn't flat, but goes round some atoms.", "The cut breaks 7.3 Al–O (1.85 to 1.87 Å), 7.3 Sc–O (2.13 Å) and 3.6 Mg–O (1.95 Å) bonds per nm², for the two new faces together.", "The slab's two sides differ, so its energy and stress are their means, and any pair of numbers is in the order of the terminations.", "The slab is bare and stoichiometric. A learned potential (PET-OMat) chose its cut.", "The remaining notes are on the crystal's structure and ground state.", "The gap in r²SCAN is typically 20 to 30% too narrow, by our tests."], "caution": "Some of these results are doubtful; see the notes after them.", "values": {"mean_surface_energy_J_per_m2": null, "ionisation_energy_eV": null, "electron_affinity_eV": null}, "structure": {"cell": {"a": 3.241, "c": 24.816}, "sites": [["Mg", "3a", 0, 0, 0], ["Sc", "3a", 0, 0, 0.2125], ["Al", "3a", 0, 0, 0.4301], ["O", "3a", 0, 0, 0.0959], ["O", "3a", 0, 0, 0.355], ["O", "3a", 0, 0, 0.5046], ["O", "3a", 0, 0, 0.9203]], "relaxed_in": "r²SCAN", "starting_structure": "a calculated one from the Materials Project", "slab": {"atoms": 42, "thickness_A": 16.4, "surface_cell": {"a": 3.24, "b": 8.48, "gamma": 90.0}}}, "ground_state": {"method": "r²SCAN", "program": "dft", "energy_above_hull_meV_per_atom": 54, "magnetic_order": "none"}, "notes_on_the_results": {"notes": ["As cut, the slab has an electric field inside, from a polar cut or from charge that passes between its sides, and it wasn't relaxed. Another termination of this face needn't have one. Such a field tilts a slab's levels, and makes its energy depend on its thickness. So its figures are unreliable, and none is given as a value."], "on_the_method": {"known_error": "None applies, since it gives no value."}}, "run_times": {"this_property": ["The learned potential PET-OMat, first guess at the structure, which DFT may not use (7 atoms): 7 s on 4 vCPUs (Intel Xeon).", "The learned potential PET-OMat, screening and relaxations of candidate slabs, 6 runs (at most 128 atoms): from 44 s (1 face) to 4.2 min (13 faces) on 16 vCPUs, summing to 10 min.", "r²SCAN single point, 17 runs: from 24 s (42 atoms, 21 k-points, cell with vacuum) to 3.0 min (56 atoms, 102 k-points, cell with vacuum) on 16 vCPUs (Intel Xeon), summing to 22 min.", "r²SCAN single point, 10 runs: from 10 s (7 atoms, 154 k-points) to 3.5 min (7 atoms, 3,060 k-points) on 4 vCPUs (Intel Xeon), summing to 14 min.", "r²SCAN single point, 3 runs (7 atoms): from 9 s (180 k-points) to 11 s (189 k-points) on 4 vCPUs, summing to 30 s.", "r²SCAN relaxation in a fixed cell, 2 runs (6 k-points, cell with vacuum): 32 s (77 atoms, 6 steps) and 36 s (49 atoms, 5 steps) on 16 vCPUs (Intel Xeon).", "r²SCAN single point with band energies (77 atoms, 12 k-points, bands at 29 k-points, cell with vacuum): 1.9 min on 16 vCPUs (Intel Xeon).", "r²SCAN single point with band energies (7 atoms, 100 k-points, bands at 1 k-point): 5 s on 4 vCPUs (Intel Xeon).", "HSE06 single point with band energies (7 atoms, 100 k-points, bands at 4 k-points): 17 s on 16 vCPUs (Intel Xeon).", "HSE06 single point (49 atoms, 6 k-points, cell with vacuum): 58 s on 16 vCPUs (Intel Xeon).", "Together these used 11 vCPU-hours.", "These runs were for 8 cuts of its faces together."]}}